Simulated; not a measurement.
{"formula": "Ni2GeSi", "space_group": "Pmn2_1", "property": "vacancy", "of": {"defect": "Ge vacancy", "charge": 0}, "method": {"name": "r²SCAN supercell, relaxed in a fixed cell", "program": "dft", "known_error": "In 25 pure metals the vacancy's energy was 0.3 eV from the measured one on average and up to 1.1 eV off; no alloy or metallic compound was checked, and of magnetic compounds only two oxides, whose O vacancies were 0.3 and 0.9 eV too high."}, "notes": ["It is in a supercell of 64 atoms that repeats every 10.3 Å."], "caution": "Some of these results are doubtful; see the notes after them.", "structure": {"cell": {"a": 3.365, "b": 5.26, "c": 5.691}, "sites": [["Ni", "2a", 0, 0.2319, 0], ["Ni", "2a", 0, 0.7556, 0.1206], ["Ge", "2a", 0, 0.5643, 0.7282], ["Si", "2a", 0, 0.0655, 0.3945]], "relaxed_in": "r²SCAN", "starting_structure": "a calculated one from the Open Quantum Materials Database"}, "values": {"formation_energy_with_its_atom_put_in_its_element_eV": 1.49, "the_same_with_no_atom_moved_eV": 1.74, "element_as": "Ge (space group Fd-3m)", "change_of_net_moment_muB": 0.0}, "ground_state": {"method": "r²SCAN", "program": "dft", "energy_above_hull_meV_per_atom": 36, "magnetic_order": "none"}, "notes_on_the_results": {"notes": ["Relaxing moves the nearest atoms: 6 Ni by 0.02 Å outwards on average; 2 Si by 0.09 Å inwards.", "A learned potential (PET-OMat) gave DFT its first guess, and found no other low minimum by pushing the atoms around this vacancy.", "The crystal lies above a mixture that has elemental Ge, so Ge's chemical potential in it may be above the element's, which would raise the energy by as much."]}, "run_times": {"this_property": ["The learned potential PET-OMat, relaxations of a supercell with a vacancy (63 atoms, 1 defect position): 36 s on 16 vCPUs (AMD EPYC).", "r²SCAN relaxation in a fixed cell, 2 runs (3×3×3 k-mesh): 49 s (64 atoms, 4 steps) and 61 s (63 atoms, 5 steps) on 16 vCPUs (AMD EPYC).", "r²SCAN single point, 5 runs: from 12 s (8 atoms, 1,536 k-points) to 3.7 min (63 atoms, 192 k-points) on 16 vCPUs (AMD EPYC), summing to 7.4 min.", "r²SCAN single point (8 atoms, 216 k-points): 12 s on 4 vCPUs (AMD EPYC).", "Together these used 2.6 vCPU-hours.", "Its runs, timed or not, include those on the perfect crystal, but not any shared ones behind its element's energy."]}}